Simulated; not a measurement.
{"formula": "Zn3As2", "space_group": "P4_2/nmc", "property": "relaxed structure and ground state", "method": {"name": "rVV10", "program": "VASP 6.6.1", "in_general": "The crystal is relaxed with density functional theory in VASP, a plane-wave PAW code, using rVV10, a nonlocal van der Waals functional, with spin. DFT starts from a learned potential's guess (PET-MAD or PET-OMat) where that lies near the starting structure, and from the starting structure too where the guess goes far. A few collinear magnetic orders are tried wherever a moment survives, and the relaxation keeps the starting symmetry unless such an order lowers it. All this is at 0 K, for perfectly ordered crystals, without zero-point energy, spin–orbit coupling or a Hubbard U. VASP gives the energies, forces and stresses, and our own optimiser moves the atoms and the cell, with the stress corrected for the finite cutoff."}, "values": {"volume_Å3_per_atom": 21.74, "density_g_per_cm3": 5.29, "formation_energy_eV_per_atom": -0.122, "band_gap_eV": 0.0, "magnetic_order": "none"}, "structure": {"origin_choice": 2, "cell": {"a": 8.508, "c": 12.011}, "sites": [["Zn", "8g", 0.25, 0.0354, 0.1384], ["Zn", "8g", 0.25, 0.5033, 0.4013], ["Zn", "8g", 0.25, 0.5339, 0.8556], ["As", "4c", 0.75, 0.25, 0.0057], ["As", "4d", 0.25, 0.25, 0.4983], ["As", "8f", 0.0037, 0.9963, 0.25]], "relaxed_in": "rVV10", "starting_structure": "a calculated one from the Materials Project", "before_relaxation": {"space_group": "P4_2/nmc", "origin_choice": 2, "cell": {"a": 8.327, "c": 11.736}, "sites": [["Zn", "8g", 0.25, 0.0304, 0.1362], ["Zn", "8g", 0.25, 0.5032, 0.3962], ["Zn", "8g", 0.25, 0.528, 0.8601], ["As", "4c", 0.75, 0.25, 0.0033], ["As", "4d", 0.25, 0.25, 0.4963], ["As", "8f", 0.0023, 0.9977, 0.25]]}}, "notes_on_the_results": {"notes": ["Relaxed Zn₃As₂: space group P4_2/nmc, 40 atoms in the primitive cell, 21.74 Å³ per atom, 5.29 g/cm³", "Neighbours: Zn1 has 4 As (1 at 2.48, 2 at 2.51 and 1 at 2.98 Å) and 3 Zn (1 at 3.18 and 2 at 3.25 Å) [ZnAs₄ tetrahedron, uneven bonds, angles 102 to 117°]. Zn2 has 4 As (2 at 2.45 and 2 at 2.77 Å, the nearest two 121° apart) and 5 Zn (1 at 3.18, 2 at 3.25 and 2 at 3.28 Å) [ZnAs₄ tetrahedron, uneven bonds, angles 98 to 121°]. Zn3 has 4 As (1 at 2.48, 2 at 2.52 and 1 at 2.96 Å) [ZnAs₄ tetrahedron, uneven bonds, angles 101 to 118°]. As1 has 6 Zn (2 at 2.45, 2 at 2.48 and 2 at 2.98 Å). As2 has 6 Zn (2 at 2.45, 2 at 2.48 and 2 at 2.96 Å). As3 has 6 Zn (2 at 2.51, 2 at 2.52 and 2 at 2.77 Å).", "Formation energy: −0.122 eV per atom, from hcp Zn (space group P6_3/mmc) and grey As (space group R-3m).", "Magnetism: no moments. No lower state came from starting with parallel spins.", "Band gap (rVV10): none, as the valence and conduction bands overlap, by at least 0.05 eV. The density of states at the Fermi level, averaged over about 0.1 eV, is 0.02 per eV per atom."]}, "run_times": {"this_calculation": ["The learned potential PET-MAD, first guess at the structure, which DFT may not use (40 atoms): 9 s on 4 vCPUs (AMD EPYC).", "VASP, rVV10 single point, 4 runs (40 atoms): from 2.9 min (8 k-points, spin-polarised, light settings) to 12 min (36 k-points, spin-polarised, light settings) on 32 vCPUs (Intel Xeon), summing to 30 min.", "The learned potential PET-OMat, finite-difference Hessian to precondition DFT's relaxation (40 atoms): 10 s on 4 vCPUs (AMD EPYC).", "VASP, rVV10 relaxation (40 atoms, 36 k-points, 4 steps): 19 min on 32 vCPUs (Intel Xeon).", "VASP, rVV10 single point with band energies (40 atoms, 64 k-points, bands at 139 k-points): 63 min on 32 vCPUs (AMD EPYC).", "Together these used 60 vCPU-hours."]}}